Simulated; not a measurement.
{"formula": "Zn2Mn3O8", "space_group": "Pmn2_1", "property": "band gap", "method": {"name": "HSE06, without phonons or spin–orbit coupling", "program": "dft", "known_error": "In our tests on 44 magnetic insulators of 3d metals, HSE06 missed the measured gap, mostly an edge of absorption, by 0.7 eV on average, and was usually too wide."}, "notes": ["The least direct gap is taken within one spin.", "HSE06's band edges were sought on its k-mesh, at points where the ground state's bands lie at or near their edges, and where its own levels pointed to a narrower gap. So a place that symmetry doesn't fix is usually taken from those bands, and is only rough.", "Excitations within a partly filled d shell can absorb light far below this gap.", "Coordinates of k are in the reciprocal axes of the conventional cell.", "The remaining notes are on the crystal's structure and ground state.", "r²SCAN+U can choose the wrong magnetic order, or give one to a crystal that really has none."], "values": {"band_gap_eV": 3.17, "gap_type": "indirect, but nearly direct", "valence_top_at": "near k = (0, 0.37, 0)", "conduction_bottom_at": "near k = (0.4, 0.33, 0)", "least_direct_gap_eV": 3.19, "least_direct_gap_at": "near k = (0, 0.39, 0)", "sizes_of_the_largest_moments_within_atomic_spheres_μB": {"Mn": 2.63}}, "structure": {"cell": {"a": 5.754, "b": 4.926, "c": 9.307}, "sites": [["Zn", "2a", 0, 0.1661, 0], ["Zn", "2a", 0, 0.1698, 0.3922], ["Mn", "2a", 0, 0.8267, 0.6797], ["Mn", "4b", 0.2412, 0.6629, 0.1812], ["O", "2a", 0, 0.1611, 0.7877], ["O", "2a", 0, 0.4973, 0.5745], ["O", "2a", 0, 0.5372, 0.0676], ["O", "2a", 0, 0.8067, 0.2885], ["O", "4b", 0.221, 0.0196, 0.562], ["O", "4b", 0.2366, 0.6581, 0.7848]], "relaxed_in": "r²SCAN+U (U = 1.7 eV on Mn)", "starting_structure": "a guess, made by putting other elements into another crystal's structure, and relaxing or resizing it with learned potentials"}, "ground_state": {"method": "r²SCAN+U", "program": "dft", "energy_above_hull_meV_per_atom": 0, "band_gap_eV": 1.87, "magnetic_order": "ferromagnetic"}, "notes_on_the_results": {"notes": ["Both edges belong to the majority spin."]}, "run_times": {"this_property": ["HSE06 single point with band energies (26 atoms, 32 k-points, bands at 4 k-points, spin-polarised): 1.7 min on 16 vCPUs (AMD EPYC)."]}}